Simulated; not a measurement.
{"formula": "Mn(AsF6)2", "space_group": "I-42d", "property": "Bader charges", "method": {"name": "r²SCAN+U (U = 1.7 eV on Mn), with Bader's analysis of the density", "program": "our DFT code", "known_error": "In our tests on over 100 crystals, our DFT code's and VASP's mean charges of an element differed by 0.01 e in the median, and by about 0.3 e at most, in perchlorates, where our DFT code's match a calculation with all the electrons."}, "notes": ["Sites are numbered by element in the order of the structure's list, and are given only where an element's atoms differ by 0.05 e or more.", "A Bader charge is not an oxidation state: in a salt it's usually smaller, and in an alloy it also counts how the atoms share the space.", "Our own script averages the atoms' charges, and gives any maximum of the density on a bond between two like atoms of a non-metal or metalloid to those atoms.", "The remaining notes are on the crystal's structure and ground state.", "In our tests on five chlorides and bromides, the gap in r²SCAN with a U was up to 1.5 eV too narrow. We have tested no fluoride, whose gap may be several eV too narrow.", "r²SCAN+U can choose the wrong magnetic order, or give one to a crystal that really has none."], "caution": "The crystal's structure or ground state is in some doubt; see the notes after the results.", "values": {"mean_charges_e": {"Mn": 1.73, "As": 3.26, "F": -0.69}, "charges_of_unlike_sites_e": {"F1": -0.69, "F2": -0.65, "F3": -0.72}, "mean_basin_volumes_Å3": {"Mn": 9.7, "As": 5.1, "F": 14.4}}, "structure": {"cell": {"a": 7.496, "c": 15.316}, "sites": [["Mn", "4a", 0, 0, 0], ["As", "8c", 0, 0, 0.2185], ["F", "16e", 0.0405, 0.1514, 0.8672], ["F", "16e", 0.0445, 0.1605, 0.7068], ["F", "16e", 0.0634, 0.2287, 0.2158]], "relaxed_in": "r²SCAN+U (U = 1.7 eV on Mn)", "starting_structure": "a measured one from the Crystallography Open Database"}, "ground_state": {"method": "r²SCAN+U", "program": "our DFT code", "energy_above_hull_meV_per_atom": 0, "magnetic_order": "antiferromagnetic", "kind_of_order_is_decided_in_this_method": false}, "notes_on_the_results": {"notes": ["The basins leave out 11% of the cell, where the density is under 0.001 electrons per bohr³.", "The remaining notes are on the crystal's structure and ground state.", "The magnetic order is undecided, since the lowest states are too close to rank with confidence.", "The gap depends on the order: in r²SCAN+U and on the same k-points, another state, with a net moment of 5.0 μB per formula unit, has a gap that is 0.16 eV narrower."]}, "run_times": {"this_property": ["Our DFT code, r²SCAN+U single point with Bader charges (30 atoms, 5×5×5 k-mesh, spin-polarised): 58 s on 16 vCPUs (AMD EPYC)."]}}